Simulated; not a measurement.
{"material": "amorphous SiO₂/largely crystalline HfO₂ with an oxide layer of 50% Sr and 50% Zr", "family": "dipole layers between amorphous silica and largely crystalline hafnia", "design": {"dopant": "Zr", "codopant": "Sr", "share": 50}, "added_cations_1e14_per_cm2": {"Sr": 3.63, "Zr": 3.63}, "method": "Learned potentials made this structure. NEP89 quenched the two films, and PET-MAD relaxed them, and then, with every mass set to 25 u, melted the middle of the stack at 5000 K, held it at 3200 K for 4.5 ps, cooled it to 1400 K in 9 ps and then to 100 K, and relaxed it. r²SCAN at 500 eV (PAW, Γ point, dipole correction) then relaxed it for up to 12 steps, towards 0.12 eV/Å. Atoms tagged 0 stayed where the potentials put them, and those tagged 2 moved as one body. The undoped stacks' and crystalline oxides' values were calculated beforehand in the DFT code, with the same PAW files. A threshold shift is the vacuum step of a blank, which is the same stack with a layer of HfO₂, less this stack's.", "check_against_measurements": "This method missed its check: for six elements, differences between mean shifts were 0.32 V off, where 0.25 was allowed and predicting no change gives 0.44. That supports a large change's direction, and not its size. The other quantities are unchecked. Measured with Sr alone, in other stacks: the most negative of five caps of unknown dose (Kirsch et al., Applied Physics Letters, 2008), whose shifts were 0.25 to 0.6 V in size (Sivasubramani et al., VLSI Symposium 2007). No measured shift was compared for Zr.", "limits": "There is no silicon channel, gate metal or fixed charge, and the layer was put at the interface by hand. The potentials have no explicit long-range electrostatics. PET-MAD's energies favour large dipoles more than r²SCAN's do, so it probably exaggerates differences between layers. The slab's free faces can set its gap. The melt's height is fixed by an assumed volume for each oxide, which the added thickness mostly repeats.", "note": "This is one small glass. Its step scatters from glass to glass by 0.6 to 1.2 V, depending on the layer, so only the mean of many is a prediction. A state's shares are as the DFT code divides it among the atoms, and another division would give other shares.", "zero_of_the_shifts": "The blank only adds HfO₂ to HfO₂, which should shift nothing, yet its vacuum step lies 0.26 ± 0.05 V from that of the stack with no layer, for an unknown cause. So the zero of these shifts is unsure by about that much, and those from the blank were mostly more negative than the measured ones.", "threshold_shift_of_all_cells_V": {"mean": -0.602, "standard_error": 0.078, "cells": 128, "mean_from_the_stack_with_no_layer": -0.338}, "r2SCAN": {"vacuum_step_hafnia_less_silica_eV": -1.16, "slab_gap_eV": 4.193, "highest_filled_state_shares": {"O": 0.95, "Si": 0.03, "Hf": 0.0, "Zr": 0.01, "Sr": 0.01}, "lowest_empty_state_shares": {"O": 0.4, "Si": 0.0, "Hf": 0.6, "Zr": 0.0, "Sr": 0.0}, "threshold_shift_V": -0.664, "largest_force_left_eV_per_angstrom": 0.078, "dopants": {"Sr": {"effective_coordination_number": 4.44, "oxygen_bond_angstrom": 2.536, "share_of_its_oxygens_on_Si": 0.74, "share_of_its_oxygens_on_Hf": 0.47}, "Zr": {"effective_coordination_number": 5.07, "oxygen_bond_angstrom": 2.052, "share_of_its_oxygens_on_Si": 0.26, "share_of_its_oxygens_on_Hf": 0.74}}, "Si_O_Si_bridges": 40, "oxygens_on_one_Si": 16, "O_O_bonds": 0}, "structure_from_the_learned_potentials": {"cell_angstrom": [10.5, 10.5, 29.0], "elements": "O Si O O O O O O Si Si O O O Si O O O Si O O Si O O O Si Si O Si Si Si Si O O O O O O Si Si O Si O Si O O O O O Si Si O O O Si O O O Si O O Si O Si O O Si Si O O O O O Hf O O O Hf O O O O O O O O O Hf O Hf O O O O O O O Hf O O O O O Hf O Hf O O O Hf O Hf Hf Hf O O O Hf O Hf Hf O O O Hf Hf O Hf O Hf O O Hf O O O Hf O Hf Hf Hf O Hf O O O Zr O Sr Zr O O Zr O Sr O O O Sr O Zr O Sr O O", "tags": "11000011000111110101000110110001100010001001010111000100100101010110100021211122221122221212212211122111121222221212111121122122212211111212211111111111111111111111", "positions_angstrom": [[1.006, 5.184, 11.715], [0.818, 1.124, 9.306], [7.84, 9.416, 5.629], [8.157, 5.403, 7.419], [1.144, 0.239, 5.876], [3.814, 4.537, 5.617], [7.06, 9.16, 10.179], [6.265, 0.977, 9.794], [5.002, 1.686, 6.152], [2.759, 5.348, 6.579], [5.724, 2.92, 5.406], [2.666, 9.488, 13.176], [4.414, 9.641, 9.975], [3.433, 6.417, 15.098], [6.105, 4.306, 12.234], [6.332, 10.479, 12.453], [7.448, 3.324, 8.927], [9.879, 5.058, 11.386], [1.737, 1.59, 7.998], [3.951, 7.951, 15.203], [8.158, 5.497, 5.791], [0.932, 2.723, 5.678], [3.029, 6.828, 5.998], [9.394, 4.896, 9.816], [9.638, 8.072, 11.661], [9.995, 9.21, 8.682], [9.984, 8.417, 10.09], [2.288, 4.859, 12.705], [6.322, 9.556, 6.195], [4.019, 7.942, 6.613], [8.679, 4.283, 8.469], [5.14, 5.71, 10.024], [9.288, 6.515, 11.832], [1.177, 5.092, 6.478], [6.14, 9.698, 7.813], [0.122, 8.522, 5.633], [0.748, 0.653, 12.584], [4.744, 5.787, 8.475], [5.435, 4.437, 5.86], [9.903, 0.354, 8.731], [5.029, 4.432, 11.114], [5.652, 0.36, 5.535], [0.051, 3.935, 6.256], [3.486, 4.449, 11.686], [9.838, 3.474, 7.651], [5.008, 3.153, 10.041], [8.956, 8.503, 7.669], [1.781, 0.131, 10.125], [1.046, 9.728, 13.294], [6.098, 2.407, 9.078], [4.578, 7.365, 8.05], [5.369, 8.294, 5.782], [9.338, 4.465, 5.302], [7.519, 10.069, 11.446], [8.583, 6.984, 5.391], [2.973, 9.179, 6.523], [0.302, 2.275, 10.323], [1.333, 9.26, 6.48], [5.412, 1.902, 7.697], [1.991, 3.658, 13.734], [9.041, 8.372, 6.047], [8.49, 0.798, 11.085], [1.845, 1.586, 6.378], [8.487, 9.011, 12.296], [5.596, 4.886, 7.422], [2.204, 2.491, 14.894], [5.855, 9.926, 9.383], [3.397, 1.702, 5.969], [0.546, 8.434, 12.378], [3.217, 5.222, 8.162], [0.969, 8.95, 8.036], [6.674, 5.241, 5.162], [6.539, 7.816, 23.412], [2.55, 10.052, 16.615], [10.495, 6.078, 23.785], [4.406, 0.862, 18.171], [10.34, 7.814, 19.679], [9.716, 2.524, 20.042], [2.437, 9.574, 23.833], [5.242, 9.565, 23.782], [2.756, 4.318, 22.009], [0.036, 4.329, 21.822], [1.25, 9.298, 19.455], [6.805, 2.935, 19.414], [2.438, 6.068, 23.827], [8.012, 0.819, 22.021], [6.538, 0.817, 23.409], [7.684, 9.57, 23.838], [0.078, 4.482, 19.656], [0.043, 0.82, 21.825], [3.716, 7.828, 18.324], [10.488, 2.581, 23.776], [2.762, 0.819, 22.017], [9.428, 6.068, 20.271], [5.293, 7.81, 21.824], [8.014, 7.823, 22.028], [3.583, 9.962, 14.991], [4.389, 4.416, 18.117], [0.675, 2.111, 15.252], [5.285, 4.315, 21.816], [2.432, 2.573, 23.827], [6.59, 9.406, 19.757], [5.694, 0.858, 19.689], [9.277, 9.613, 20.116], [3.238, 2.626, 18.231], [0.044, 7.835, 21.833], [4.845, 5.614, 15.291], [8.008, 4.325, 22.016], [3.876, 6.068, 22.299], [7.679, 2.57, 23.827], [9.126, 6.073, 22.312], [1.288, 4.322, 23.405], [9.716, 0.844, 15.604], [5.291, 0.812, 21.821], [2.386, 6.069, 16.326], [5.241, 6.061, 23.778], [5.394, 7.783, 19.597], [8.656, 1.115, 13.863], [2.955, 9.822, 18.509], [6.299, 6.931, 15.812], [5.237, 2.568, 23.774], [1.034, 6.369, 18.864], [1.92, 4.041, 18.942], [1.294, 7.823, 23.415], [1.289, 0.822, 23.41], [3.971, 6.038, 20.179], [3.878, 9.569, 22.304], [7.684, 6.066, 23.836], [9.122, 2.574, 22.302], [6.52, 6.142, 19.61], [10.494, 9.581, 23.796], [3.872, 2.569, 22.298], [4.274, 2.577, 20.154], [6.405, 8.015, 17.573], [4.154, 9.667, 20.193], [2.92, 5.903, 18.319], [9.79, 0.84, 17.856], [6.534, 4.318, 23.404], [0.164, 0.644, 19.662], [9.13, 9.574, 22.316], [2.762, 7.821, 22.02], [5.559, 4.449, 19.773], [9.494, 4.285, 18.05], [8.236, 9.907, 16.084], [7.82, 5.761, 15.665], [7.07, 10.029, 14.359], [8.38, 2.43, 16.175], [2.437, 8.424, 10.296], [7.885, 9.378, 18.063], [6.749, 8.112, 14.374], [0.342, 9.762, 14.738], [8.406, 2.496, 18.113], [3.102, 1.351, 14.181], [3.596, 0.984, 11.614], [5.43, 0.08, 15.201], [1.942, 1.21, 18.983], [9.363, 7.965, 17.973], [7.419, 3.845, 14.176], [2.895, 2.894, 16.302], [9.78, 1.844, 12.054], [2.691, 6.137, 13.64], [10.048, 6.124, 16.526], [9.315, 3.865, 12.336], [7.206, 0.793, 18.323]]}, "structure_after_r2SCAN": {"cell_angstrom": [10.5, 10.5, 29.0], "elements": "O Si O O O O O O Si Si O O O Si O O O Si O O Si O O O Si Si O Si Si Si Si O O O O O O Si Si O Si O Si O O O O O Si Si O O O Si O O O Si O O Si O Si O O Si Si O O O O O Hf O O O Hf O O O O O O O O O Hf O Hf O O O O O O O Hf O O O O O Hf O Hf O O O Hf O Hf Hf Hf O O O Hf O Hf Hf O O O Hf Hf O Hf O Hf O O Hf O O O Hf O Hf Hf Hf O Hf O O O Zr O Sr Zr O O Zr O Sr O O O Sr O Zr O Sr O O", "tags": "11000011000111110101000110110001100010001001010111000100100101010110100021211122221122221212212211122111121222221212111121122122212211111212211111111111111111111111", "positions_angstrom": [[1.024, 5.318, 11.618], [0.814, 1.122, 9.291], [7.84, 9.416, 5.629], [8.157, 5.403, 7.419], [1.144, 0.239, 5.876], [3.814, 4.537, 5.617], [7.106, 9.204, 10.157], [6.256, 0.978, 9.789], [5.002, 1.686, 6.152], [2.759, 5.348, 6.579], [5.724, 2.92, 5.406], [2.729, 9.568, 13.006], [4.428, 9.638, 9.971], [3.674, 6.529, 14.819], [6.084, 4.292, 12.184], [6.4, 10.582, 12.391], [7.448, 3.324, 8.927], [9.886, 5.147, 11.354], [1.737, 1.59, 7.998], [4.22, 8.059, 14.905], [8.158, 5.497, 5.791], [0.932, 2.723, 5.678], [3.029, 6.828, 5.998], [9.381, 4.944, 9.801], [9.664, 8.141, 11.652], [9.995, 9.21, 8.682], [10.003, 8.411, 10.079], [2.342, 4.959, 12.542], [6.322, 9.556, 6.195], [4.019, 7.942, 6.613], [8.679, 4.283, 8.469], [5.209, 5.727, 9.998], [9.281, 6.589, 11.845], [1.177, 5.092, 6.478], [6.14, 9.698, 7.813], [0.122, 8.522, 5.633], [0.796, 0.726, 12.507], [4.744, 5.787, 8.475], [5.435, 4.437, 5.86], [9.903, 0.354, 8.731], [5.043, 4.438, 11.041], [5.652, 0.36, 5.535], [0.051, 3.935, 6.256], [3.47, 4.478, 11.492], [9.838, 3.474, 7.651], [5.006, 3.155, 9.988], [8.956, 8.503, 7.669], [1.763, 0.111, 10.096], [1.117, 9.809, 13.213], [6.112, 2.402, 9.06], [4.578, 7.365, 8.05], [5.369, 8.294, 5.782], [9.338, 4.465, 5.302], [7.572, 10.195, 11.361], [8.583, 6.984, 5.391], [2.973, 9.179, 6.523], [0.357, 2.324, 10.27], [1.333, 9.26, 6.48], [5.412, 1.902, 7.697], [2.067, 3.781, 13.589], [9.041, 8.372, 6.047], [8.524, 0.932, 10.985], [1.845, 1.586, 6.378], [8.57, 9.17, 12.23], [5.596, 4.886, 7.422], [2.408, 2.607, 14.707], [5.862, 9.921, 9.378], [3.397, 1.702, 5.969], [0.577, 8.474, 12.371], [3.217, 5.222, 8.162], [0.969, 8.95, 8.036], [6.674, 5.241, 5.162], [6.872, 8.081, 23.159], [2.789, 10.179, 16.359], [10.829, 6.342, 23.532], [4.696, 1.11, 17.911], [10.658, 8.068, 19.428], [10.019, 2.784, 19.799], [2.771, 9.838, 23.579], [5.576, 9.83, 23.528], [3.089, 4.583, 21.755], [0.37, 4.594, 21.569], [1.552, 9.562, 19.216], [7.094, 3.216, 19.162], [2.771, 6.333, 23.573], [8.345, 1.084, 21.768], [6.871, 1.081, 23.155], [8.017, 9.835, 23.585], [0.388, 4.749, 19.397], [0.376, 1.085, 21.572], [3.988, 8.071, 18.07], [10.821, 2.846, 23.523], [3.095, 1.083, 21.764], [9.744, 6.328, 20.019], [5.626, 8.075, 21.57], [8.348, 8.088, 21.774], [3.791, 10.074, 14.744], [4.684, 4.677, 17.841], [0.918, 2.172, 15.121], [5.618, 4.58, 21.563], [2.765, 2.837, 23.574], [6.867, 9.641, 19.567], [5.966, 1.102, 19.448], [9.578, 9.862, 19.868], [3.536, 2.874, 17.986], [0.378, 8.099, 21.579], [5.08, 5.719, 14.994], [8.342, 4.589, 21.762], [4.209, 6.332, 22.046], [8.012, 2.835, 23.574], [9.46, 6.338, 22.058], [1.621, 4.587, 23.152], [9.9, 0.999, 15.483], [5.624, 1.077, 21.568], [2.661, 6.24, 16.076], [5.574, 6.326, 23.524], [5.673, 8.02, 19.348], [8.781, 1.21, 13.752], [3.248, 10.071, 18.255], [6.452, 7.101, 15.67], [5.57, 2.833, 23.521], [1.318, 6.617, 18.596], [2.234, 4.296, 18.713], [1.627, 8.088, 23.162], [1.622, 1.087, 23.157], [4.27, 6.294, 19.92], [4.211, 9.834, 22.051], [8.017, 6.331, 23.583], [9.455, 2.838, 22.049], [6.817, 6.391, 19.374], [10.827, 9.846, 23.543], [4.206, 2.834, 22.044], [4.573, 2.836, 19.896], [6.652, 8.239, 17.388], [4.444, 9.934, 19.937], [3.198, 6.147, 18.062], [10.058, 1.068, 17.643], [6.867, 4.582, 23.151], [0.473, 0.894, 19.422], [9.464, 9.838, 22.063], [3.096, 8.086, 21.767], [5.842, 4.716, 19.514], [9.821, 4.518, 17.792], [8.425, 10.098, 15.954], [7.928, 5.885, 15.6], [7.257, 10.154, 14.242], [8.599, 2.627, 15.99], [2.471, 8.423, 10.414], [8.156, 9.598, 17.922], [7.043, 8.215, 14.249], [0.463, 9.84, 14.673], [8.693, 2.758, 17.923], [3.298, 1.481, 13.956], [3.584, 1.107, 11.426], [5.613, 0.169, 15.104], [2.226, 1.459, 18.69], [9.642, 8.202, 17.752], [7.337, 3.978, 14.177], [3.166, 3.085, 16.05], [9.819, 1.936, 12.008], [2.869, 6.254, 13.389], [10.198, 6.38, 16.252], [9.365, 3.959, 12.32], [7.518, 1.034, 18.163]]}, "run_times": ["melt and quench of 2 cells with the learned potential PET-MAD, 64 runs (164 atoms): 3,184 to 4,962 s each on 4 vCPUs (AMD EPYC, Intel Xeon).", "r²SCAN relaxation, 128 runs (164 atoms): 120 to 1,260 s each on 16 vCPUs (AMD EPYC, Intel Xeon).", "HSE06 single point, 4 runs (164 atoms): 461 to 1,024 s each on 16 vCPUs (AMD EPYC, Intel Xeon)."]}